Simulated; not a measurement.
{"formula": "Y2IrGa2", "space_group": "C2/m", "property": "optical response and colour of a metal", "method": {"name": "r²SCAN", "program": "dft", "known_error": "In our tests on 21 metals, its reflectance near 633 nm missed the measured one by 4 percentage points in the median, but by 19 to 28 in copper, TiN and AuAl₂, and in an earlier test by 38 in VN."}, "notes": ["The spectrum is that of independent particles, without local fields or spin–orbit coupling. The free electrons' damping isn't calculated, but taken as 0.1 eV. The transitions between bands are smeared by 0.1 eV, and their lifetimes, which would smooth peaks and dips, are left out.", "A reflectance is a flat surface's at normal incidence, and the colour is that of its mirror reflection in daylight. They and ε are means over polarisations. The film is free-standing and has that mean ε, and the sunlight is AM1.5G. The sphere is far smaller than the wavelength, and a value for a range is a mean over photon energy.", "The lowest plasmon is taken as the first energy at which ε₁ rises through zero with an ε₂ under 2, or under 5 if that zero is sharp. The strongest peak of energy loss can lie far higher. Over 8 eV ε₁ often grazes zero, so the plasmon can be many eV wide, and another zero could have counted. Its energy hasn't been tested against measurement."], "structure": {"cell": {"a": 10.854, "b": 4.243, "c": 10.328, "beta": 117.43}, "sites": [["Y", "4i", 0.0048, 0, 0.3293], ["Y", "4i", 0.1871, 0, 0.1192], ["Ir", "4i", 0.2755, 0, 0.647], ["Ga", "4i", 0.3543, 0, 0.445], ["Ga", "4i", 0.4819, 0, 0.1157]], "relaxed_in": "r²SCAN", "starting_structure": "a calculated one from the Alexandria database"}, "values": {"unscreened_plasma_energy_of_free_electrons_eV": 2.77, "least_unscreened_plasma_energy_over_polarisations_eV": 2.07, "polarisation_of_plasmon_and_onset": "in the direction in which the crystal conducts best", "lowest_plasmon_eV": 14.1, "interband_onset_eV": null, "reflectance_percent": {"450 nm": 44, "550 nm": 47, "633 nm": 49, "650 nm": 50}, "permittivity_at_633_nm": {"ε1": 0.98, "ε2": 17}, "interband_ε2": {"0.5 eV": 46, "0.75 eV": 39, "1 eV": 28, "1.25 eV": 26, "1.5 eV": 20, "2 eV": 16, "3 eV": 12, "5 eV": 7.9}, "colour_CIELAB": {"L*": 74, "a*": 0, "b*": 3, "C*": 3}, "sunlight_absorbed_by_an_opaque_piece_percent": 48, "daylight_through_a_10_nm_film_percent": 29, "width_of_hyperbolic_range_eV": 0.0, "absorption_of_a_small_sphere_in_water_um2_per_um3": {"400 to 700 nm": 17, "700 to 1350 nm": 5.9}, "mean_interband_ε2_from_800_to_2500_nm": 31}, "ground_state": {"method": "r²SCAN", "program": "dft", "energy_above_hull_meV_per_atom": 12, "magnetic_order": "none"}, "notes_on_the_results": {"notes": ["The free electrons' plasma energy is 2.77 eV (3.5 along b, 2.6 nearly perpendicular to the bc plane and 2.1 at 9° from c). The plasmon is given for light polarised in the direction in which the crystal conducts best. That polarisation's ε₁ first rises through zero at 0.45 eV, but with an ε₂ of 71 that is too damped to count as a plasmon. The lowest zero that is sharp, or has little loss, is the plasmon at 14.10 eV.", "For light polarised in the direction in which the crystal conducts best, the ε₂ of the transitions between bands is already over 1 at 0.3 eV, the lowest energy that is looked at, so no onset is given. A clear window, in which it stays under 1 just above the plasmon, is looked for only where the plasmon lies under 5 eV.", "At 633 nm, by axis, ε is −0.83 + 19i along b, 0.33 + 18i at 53° from a and 3.4 + 13i at 25° from c. Depending on the polarisation, the reflectance runs from 42 to 54%, a contrast of 12 points.", "The absorption of a small sphere of it in water has no strong, clear peak between 0.5 and 5 eV, but rises to 49 μm² per μm³ by 5 eV. The sphere's plasmon needs ε₁ near −3.5 and a small ε₂.", "From 0.36 eV to 4.53 eV, ε₁ is negative for one polarisation and positive for another, and that is the widest of several such stretches. But to count as hyperbolic it has to be larger in size than ε₂ in both, and no such range is 0.05 eV wide. Within that stretch it comes nearest at 0.75 eV, where ε is −18 + 48i along b and 15 + 40i nearly perpendicular to the ab plane."]}, "run_times": {"this_property": ["r²SCAN single point with independent-particle optics (10 atoms, 300 k-points, 157 bands, k·p interpolation between the k-points): 54 s on 16 vCPUs (AMD EPYC)."]}}